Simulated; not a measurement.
{"formula": "NbNi12Al3", "space_group": "P4/mmm", "property": "electric field gradients and quadrupole couplings", "method": {"name": "r²SCAN", "program": "our DFT code", "known_error": "In our tests on 74 crystals, none a known magnet or with a U, 83 quadrupole couplings lay typically 10% from the measured ones, but small ones can be far off, and in four salts with nearly degenerate d orbitals Fe's Mössbauer splittings were mostly 1.6 to 3 times too large."}, "notes": ["The gradients are for atoms at rest. Vzz is the tensor's principal value of largest size. A coupling is the size of eQVzz/h, for the isotope's tabulated quadrupole moment Q (Stone, IAEA, INDC(NDS)-0833, 2021). A site's number counts its element's sites in the structure's order.", "The gradients are those of the magnetic state, whose order, uneven filling of the orbitals or slight distortion can give a site a gradient or an asymmetry that the structure's symmetry forbids. Where it makes a site's atoms differ, the largest is given. An NQR line leaves out the hyperfine field of that order, which would split it."], "caution": "Some of these results are doubtful; see the notes after them.", "structure": {"cell": {"a": 3.567, "c": 14.105}, "sites": [["Nb", "1a", 0, 0, 0], ["Ni", "1c", 0.5, 0.5, 0], ["Ni", "1d", 0.5, 0.5, 0.5], ["Ni", "2h", 0.5, 0.5, 0.2533], ["Ni", "4i", 0, 0.5, 0.1294], ["Ni", "4i", 0, 0.5, 0.3771], ["Al", "1b", 0, 0, 0.5], ["Al", "2g", 0, 0, 0.2557]], "relaxed_in": "r²SCAN", "starting_structure": "a calculated one, made by putting other elements into a structure from the Materials Project or the Crystallography Open Database and relaxing it with the learned potential PET-OMat"}, "values": {"sites": {"Nb": {"Vzz_1e21_V_per_m2": 1.36, "asymmetry": 0.0, "isotope": "93Nb", "quadrupole_coupling_size_MHz": 10.5, "highest_NQR_line_MHz": 1.75}, "Ni1": {"Vzz_1e21_V_per_m2": -4.29, "asymmetry": 0.0, "isotope": "61Ni", "quadrupole_coupling_size_MHz": 16.8, "highest_NQR_line_MHz": 8.41}, "Ni2": {"Vzz_1e21_V_per_m2": -0.42, "asymmetry": 0.0, "isotope": "61Ni", "quadrupole_coupling_size_MHz": 1.63, "highest_NQR_line_MHz": 0.814}, "Ni3": {"Vzz_1e21_V_per_m2": -2.61, "asymmetry": 0.0, "isotope": "61Ni", "quadrupole_coupling_size_MHz": 10.2, "highest_NQR_line_MHz": 5.11}, "Ni4": {"Vzz_1e21_V_per_m2": -2.92, "asymmetry": 0.11, "isotope": "61Ni", "quadrupole_coupling_size_MHz": 11.4, "highest_NQR_line_MHz": 5.73}, "Ni5": {"Vzz_1e21_V_per_m2": -1.91, "asymmetry": 0.01, "isotope": "61Ni", "quadrupole_coupling_size_MHz": 7.47, "highest_NQR_line_MHz": 3.74}, "Al1": {"Vzz_1e21_V_per_m2": 0.06, "asymmetry": 0.0, "Vzz_axis": "along c", "isotope": "27Al", "quadrupole_coupling_size_MHz": 0.209, "highest_NQR_line_MHz": 0.063}, "Al2": {"Vzz_1e21_V_per_m2": 0.03}}}, "ground_state": {"method": "r²SCAN", "program": "our DFT code", "energy_above_hull_meV_per_atom": 1, "magnetic_order": "ferromagnetic", "kind_of_order_is_decided_in_this_method": false}, "notes_on_the_results": {"notes": ["At Al1, a coarser mesh of k-points changes the gradient by 9%.", "By Löwdin's projections, Al1's p orbital along the axis of Vzz holds 0.83 electrons, and the two across it 0.85 each on average; Al2's p orbital along the axis of Vzz holds 0.86 electrons, and the two across it 0.85 each on average. These counts move charge from anions to cations, so they compare only between sites with like neighbours, and to about 0.03 electron. In our tests an imbalance of under 0.2 electron followed the gradient poorly.", "The gradient at Ni1, Ni2, Ni3, Ni4 and Ni5 is less sure than the known error says. In our repeats of gradients over 0.3 × 10²¹ V/m² that passed our other checks, our DFT code's and VASP's sizes differed by over a quarter at 17 of 48 sites of Ni and 12 of 44 of Ir, against 4% of all others.", "At Nb, Ni1, Ni2, Ni3, Ni4 and Ni5, a coarser mesh of k-points may change the gradient by up to a quarter, or by 0.04 × 10²¹ V/m² where it is small.", "At Al2 the asymmetry comes out as 0.00, with Vzz along c, and 27Al's coupling and highest NQR line as 0.103 and 0.031 MHz. Only Vzz is given as a value, and it shows only that the gradient is near zero, since in a metal so small a one may be mostly the k-mesh's noise.", "The remaining notes are on the crystal's structure and ground state.", "The magnetic order is undecided, since the lowest states are too close to rank with confidence. DFT often gives a metal weak moments that the real one lacks, so this one's may not be real."]}, "run_times": {"this_property": ["Our DFT code, r²SCAN single point with electric field gradients, 2 runs (16 atoms, spin-polarised): 32 s (484 k-points) and 58 s (972 k-points) on 16 vCPUs (AMD EPYC).", "Our DFT code, r²SCAN single point (16 atoms, 1,352 k-points, spin-polarised): 79 s on 16 vCPUs (AMD EPYC).", "Together these used 45 vCPU-minutes."]}}